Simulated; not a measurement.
{"formula": "AlWReO8", "space_group": "P3m1", "property": "spin–orbit splittings at the band edges", "method": {"name": "r²SCAN with spin–orbit coupling", "program": "dft", "known_error": "In our tests on 11 semiconductors with no atom heavier than tellurium, r²SCAN's split-off energies were typically 5% under the measured ones (in Carrier and Wei, arXiv:cond-mat/0403409), while its gaps are usually too narrow, and its spin splittings have had only one test against measurement (Sakano et al., arXiv:1205.3005)."}, "notes": ["The bands, and so the gap, were made self-consistent with spin–orbit coupling, with no atom moved.", "Coordinates of k are in the reciprocal axes of the conventional cell.", "The remaining notes are on the crystal's structure and ground state.", "In a wide-gap oxide of Ti, V, Nb, Ta, Mo or W, the gap in r²SCAN+rVV10 is typically 0 to 15% below the measured edge of absorption, by our tests."], "values": {"r²SCAN_gap_without_the_coupling_eV": 3.5, "r²SCAN_gap_with_the_coupling_eV": 3.44, "valence_top_at": "Γ", "conduction_bottom_at": "near k = (0.33, 0.08, 0.5)", "valence_spin_splitting_meV": 0, "valence_spin_splitting_coefficient_α_eV_Å": "under 0.05", "conduction_spin_splitting_meV": 82, "conduction_spin_splitting_coefficient_α_eV_Å": 0.32}, "structure": {"cell": {"a": 5.525, "c": 5.925}, "sites": [["Al", "1a", 0, 0, 0], ["W", "1b", "1/3", "2/3", 0.2673], ["Re", "1c", "2/3", "1/3", 0.7037], ["O", "1b", "1/3", "2/3", 0.5611], ["O", "1c", "2/3", "1/3", 0.4166], ["O", "3d", 0.1589, 0.8411, 0.1646], ["O", "3d", 0.8381, 0.1619, 0.7988]], "relaxed_in": "r²SCAN+rVV10", "starting_structure": "a calculated one, made by putting other elements into a structure from the Materials Project or the Crystallography Open Database and relaxing it with the learned potential PET-OMat"}, "ground_state": {"method": "r²SCAN+rVV10", "program": "dft", "energy_above_hull_meV_per_atom": 24, "magnetic_order": "none"}, "notes_on_the_results": {"notes": ["Without the coupling, neither edge is a threefold level that lies clear of the other bands, so no split-off energy is given.", "Spins at the valence edge: the band's two branches lie within 1 meV of each other. Near Γ they have no splitting that is linear in k, or one with a coefficient under 0.05 eV Å.", "Spins at the conduction edge: the band's two branches lie 82 meV apart. The edge lies 0.190 Å⁻¹ from L, where time reversal makes them meet, and 20 meV lower than the band there. Near L they part by 2αk, with a linear coefficient α of 0.32 eV Å along [0 1 0], 0.20 roughly along [3 1 −1], and next to nothing at right angles to both. The edge's offset is partly in a direction with less splitting, and parts the levels only as 0.136 Å⁻¹ would at the largest α. The spins mix Rashba's pattern with Dresselhaus's. Their component along any one axis makes up at most 73% of their squared length, with each direction of k weighted by its splitting squared. The points that are equivalent to it, or nearly, have other axes, and over them all the share is 57%. Rashba's pattern makes up 19% of the spins' squared length, with the same weights."]}, "run_times": {"this_property": ["r²SCAN single point, 2 runs (11 atoms): 6 s (4×4×4 k-mesh) and 8 s (336 k-points) on 4 vCPUs.", "r²SCAN single point with band energies, 3 runs (11 atoms, 4×4×4 k-mesh): from 7 s (bands at 42 k-points) to 10 s (bands at 80 k-points) on 4 vCPUs, summing to 26 s.", "r²SCAN+SOC single point with band energies (11 atoms, 4×4×4 k-mesh, with a search for the band edges over many further k-points): 22 s on 16 vCPUs (Intel Xeon).", "Together these used 8.5 vCPU-minutes."]}}